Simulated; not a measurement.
{"formula": "CaLa2Se4", "space_group": "Cmcm", "property": "Bader charges", "method": {"name": "r²SCAN+rVV10, with Bader's analysis of the density", "program": "our DFT code", "known_error": "In our tests on over 100 crystals, our DFT code's and VASP's mean charges of an element differed by 0.01 e in the median, and by about 0.3 e at most, in perchlorates, where our DFT code's match a calculation with all the electrons."}, "notes": ["A Bader charge is not an oxidation state: in a salt it's usually smaller, and in an alloy it also counts how the atoms share the space.", "Our own script averages the atoms' charges, and gives any maximum of the density on a bond between two like atoms of a non-metal or metalloid to those atoms.", "The remaining notes are on the crystal's structure and ground state.", "The gap in r²SCAN+rVV10 is typically 20 to 30% too narrow, by our tests."], "caution": "The crystal's structure or ground state is in some doubt; see the notes after the results.", "structure": {"cell": {"a": 4.211, "b": 14.071, "c": 14.222}, "sites": [["Ca", "4c", 0, 0.1158, 0.25], ["La", "8f", 0, 0.3663, 0.0742], ["Se", "4a", 0, 0, 0], ["Se", "4c", 0, 0.4736, 0.25], ["Se", "8f", 0, 0.2759, 0.6218]], "relaxed_in": "r²SCAN+rVV10", "starting_structure": "a calculated one from the Alexandria database"}, "values": {"mean_charges_e": {"Ca": 1.55, "La": 1.85, "Se": -1.31}, "mean_basin_volumes_Å3": {"Ca": 15.3, "La": 22.0, "Se": 37.8}}, "ground_state": {"method": "r²SCAN+rVV10", "program": "our DFT code", "energy_above_hull_meV_per_atom": 113, "magnetic_order": "none"}, "notes_on_the_results": {"notes": ["The remaining notes are on the crystal's structure and ground state.", "Another structure of this formula, one built by analogy with a form of SrLa₂Se₄, in space group I-42d, lies 108 meV per atom below the crystal."]}, "run_times": {"this_property": ["Our DFT code, r²SCAN+rVV10 single point with Bader charges (14 atoms, 96 k-points): 97 s on 4 vCPUs (Intel Xeon)."]}}